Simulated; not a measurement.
{"material": "Os(0001) on N-ended TaN(0001) (tungsten carbide structure)", "family": "metal films on conducting carbides and nitrides", "design": {"metal": "Os(0001)", "substrate": "theta-TaN(0001):N"}, "interface": "Os(0001) on N-ended TaN(0001) (tungsten carbide structure)", "metal_structure": "hcp", "model": "A clean film on a clean face, at 0 K. It is strained to a common cell with at least six of its atoms to a layer, and never to a smaller one or a multiple of that, even where the two lattices match, so it usually meets the face at many different sites. The work of adhesion is the work to part them, or twice the metal's surface energy if that is less. The contact angle follows from it by the Young–Dupré equation.", "method": "r²SCAN+rVV10 with PAW at 450 eV, in the DFT code. The learned potential PET-MAD searched for the face's reconstruction and the film's placing, and DFT relaxed the lowest that it found, with the ceramic's lower half held and the film's outer layers rigid. There is no dipole correction. Each material's crystal and surface energy, and an insulator's band edges, were calculated once beforehand, and aren't among this design's timed runs.", "check_against_measurements": {"summary": "The work of adhesion was compared with published wetting, mostly read at second hand (Samsonov 1980, Xiao 1996, Nicholas 1998, Frage 2002, and others). Nearly all is of liquid drops, whose works were divided by 0.78, the median ratio of the liquids' measured tensions to the calculated surface energies. Only six pairs on these crystals were scored, too few for a verdict. Changes between Ag, Cu, Co and Ni on TiN were 0.89 J/m² off, against 1.68 for predicting none. The one change of substrate was 2.7 J/m² off, against a single doubtful angle for Co on ZrN, so the least change is supported only for a change of metal. On TiN and TiC, Ag, Cu, Co and Sn came out 0.5 to 1.2 J/m² too high. Pairs that reacted in the laboratory or were disputed were left out, though some are allowed here, such as Co on TiC. The angle was not scored, and the height is unchecked. Those six are all on the rock salt structure. Two that were found later, Cu on Mo₂C and Ag on Ti₂SnC, were missed by 0.1 and 0.2 J/m². The second was calculated to wet fully, so its value is just twice silver's surface energy. The other structures are unchecked, as are films of Sb, Bi and compounds.", "properties": {"work of adhesion": {"bar": "missed, with an error in a change of 1.30 J/m² where at most 0.45 was allowed, on 4 independent changes where 8 were needed", "least_change_taken_as_resolved": "1.5 J/m²"}}}, "known_limit": "The work to part is the strained film's, while the metal's surface energy is the unstrained one. The contact angle, the cap on the work of adhesion and any interface energy therefore mix the two, and may be biased where the strain changes the film's area by over 5%, as it does in this cell. The size of that bias wasn't calculated.", "warnings": ["This face's ending names its highest atoms, or an ionic crystal's highest cation, which needn't make up its whole outer plane."], "work_of_adhesion_J_per_m2": 3.87, "work_to_part_J_per_m2": 3.87, "work_to_part_before_sides_relax_J_per_m2": 5.29, "work_to_part_by_PET_MAD_J_per_m2": 2.96, "given_back_as_sides_relax_J_per_m2": {"film": 0.2, "ceramic": 1.21}, "contact_angle_degrees": 86, "metal_surface_energy_J_per_m2": 3.64, "ceramic_surface_energy_mean_of_both_faces_J_per_m2": 4.51, "first_layer_above_highest_ceramic_atom_angstrom": 1.59, "first_layer_to_nearest_ceramic_atom": {"Os–Ta": {"least_angstrom": 3.0, "mean_angstrom": 3.22, "film_atoms": 13, "film_atoms_near_the_least": 12, "near_means_within_angstrom": 0.35}, "Os–N": {"least_angstrom": 1.98, "mean_angstrom": 2.07, "film_atoms": 13, "film_atoms_near_the_least": 13, "near_means_within_angstrom": 0.35}}, "in_the_top_angstrom_of_a_cell_of_the_bare_face": "1 N", "area_angstrom2": 89.2, "film_principal_strains": [0.031, 0.031], "angle_as_laid_between_film_shortest_in_plane_bond_and_face_shortest_repeat_degrees": 16.1, "k_mesh": [3, 3, 1], "crystals": ["TaN is indexed in P-6m2, with a = 2.930 Å, c = 2.880 Å, as DFT relaxed it. It started from the Crystallography Open Database's entry 1538016, which PET-MAD relaxed first."], "structure_relaxed_by_PET_MAD": {"cell_angstrom": [[-0.0, -10.149, 0.0], [8.789, -5.075, 0.0], [0.0, 0.0, 26.21]], "elements": ["Ta", "Ta", "Ta", "Ta", "Ta", "Ta", "Ta", "Ta", "Ta", "Ta", "Ta", "Ta", "N", "N", "N", "N", "N", "N", "N", "N", "N", "N", "N", "N", "Ta", "Ta", "Ta", "Ta", "Ta", "Ta", "Ta", "Ta", "Ta", "Ta", "Ta", "Ta", "N", "N", "N", "N", "N", "N", "N", "N", "N", "N", "N", "N", "Ta", "Ta", "Ta", "Ta", "Ta", "Ta", "Ta", "Ta", "Ta", "Ta", "Ta", "Ta", "N", "N", "N", "N", "N", "N", "N", "N", "N", "N", "N", "N", "Os", "Os", "Os", "Os", "Os", "Os", "Os", "Os", "Os", "Os", "Os", "Os", "Os", "Os", "Os", "Os", "Os", "Os", "Os", "Os", "Os", "Os", "Os", "Os", "Os", "Os", "Os", "Os", "Os", "Os", "Os", "Os", "Os", "Os", "Os", "Os", "Os", "Os", "Os", "Os", "Os", "Os", "Os", "Os", "Os", "Os", "Os", "Os", "Os", "Os", "Os", "Os"], "positions_angstrom": [[7.329, -12.69, 5.5], [5.864, -10.152, 5.5], [2.934, -10.152, 5.5], [7.329, -7.615, 5.5], [4.399, -7.615, 5.5], [1.469, -7.615, 5.5], [5.864, -5.078, 5.5], [2.934, -5.078, 5.5], [0.004, -5.078, 5.5], [4.399, -2.54, 5.5], [1.469, -2.54, 5.5], [0.004, -0.003, 5.5], [4.394, -10.994, 6.962], [2.929, -8.457, 6.962], [8.789, -13.532, 6.962], [4.394, -5.92, 6.962], [1.464, -5.92, 6.962], [7.324, -10.994, 6.962], [2.929, -3.382, 6.962], [8.789, -8.457, 6.962], [5.859, -8.457, 6.962], [1.464, -10.994, 6.962], [7.324, -5.92, 6.962], [5.859, -13.532, 6.962], [7.324, -12.686, 8.377], [5.86, -10.149, 8.377], [2.93, -10.149, 8.377], [7.325, -7.612, 8.377], [4.395, -7.612, 8.377], [1.465, -7.612, 8.377], [5.86, -5.075, 8.377], [2.93, -5.075, 8.377], [-0.0, -5.075, 8.377], [4.395, -2.537, 8.377], [1.465, -2.537, 8.377], [0.0, 0.0, 8.377], [4.399, -10.992, 9.804], [2.943, -8.463, 9.778], [-0.0, -8.456, 9.76], [4.393, -5.923, 9.805], [1.476, -5.916, 9.774], [7.324, -10.978, 9.779], [2.93, -3.381, 9.808], [-0.004, -3.379, 9.804], [5.859, -8.456, 9.832], [1.461, -0.856, 9.773], [7.311, -5.928, 9.778], [5.852, -3.372, 9.774], [7.325, -12.656, 11.242], [5.862, -10.14, 11.304], [2.92, -10.17, 11.268], [7.315, -7.61, 11.304], [4.399, -7.616, 11.305], [1.488, -7.623, 11.244], [5.842, -5.052, 11.267], [2.948, -5.073, 11.28], [0.026, -5.067, 11.267], [4.386, -12.666, 11.28], [1.452, -2.549, 11.28], [-0.026, -10.16, 11.242], [4.38, -10.983, 12.572], [2.917, -8.515, 12.451], [0.002, -8.455, 12.395], [4.408, -5.906, 12.571], [1.513, -5.964, 12.449], [7.388, -10.973, 12.45], [2.929, -3.373, 12.638], [0.0, -3.395, 12.572], [5.86, -8.454, 12.773], [1.4, -11.006, 12.449], [7.279, -5.874, 12.45], [5.88, -13.463, 12.449], [2.693, -9.111, 14.358], [3.489, -12.019, 14.262], [6.101, -12.868, 14.361], [8.788, -13.528, 14.375], [3.973, -14.773, 14.266], [6.868, -15.534, 14.357], [9.563, -16.186, 14.362], [4.719, -17.366, 14.254], [7.5, -18.236, 14.253], [10.123, -18.877, 14.264], [5.355, -20.217, 14.254], [8.01, -21.011, 14.359], [1.913, -16.603, 14.36], [9.919, -14.687, 16.432], [1.827, -12.359, 16.388], [4.495, -13.157, 16.39], [7.22, -13.927, 16.432], [2.469, -15.068, 16.388], [5.179, -15.875, 16.392], [7.897, -16.682, 16.406], [3.177, -17.798, 16.408], [5.859, -18.605, 16.393], [8.563, -19.376, 16.392], [3.837, -10.408, 16.392], [6.504, -11.178, 16.409], [9.228, -22.118, 16.432], [2.704, -9.233, 18.554], [3.38, -11.966, 18.554], [6.085, -12.746, 18.554], [8.789, -13.527, 18.554], [4.056, -14.698, 18.554], [6.761, -15.479, 18.554], [9.465, -16.26, 18.554], [4.733, -17.431, 18.554], [7.437, -18.211, 18.554], [10.142, -18.992, 18.554], [5.409, -20.163, 18.554], [8.113, -20.944, 18.554], [2.028, -16.65, 18.554], [9.916, -14.698, 20.71], [1.803, -12.356, 20.71], [4.507, -13.137, 20.71], [7.212, -13.918, 20.71], [2.479, -15.088, 20.71], [5.183, -15.869, 20.71], [7.888, -16.65, 20.71], [3.155, -17.821, 20.71], [5.859, -18.602, 20.71], [8.564, -19.382, 20.71], [3.831, -10.404, 20.71], [6.536, -11.185, 20.71], [9.24, -22.115, 20.71]]}, "structure_relaxed_by_DFT": {"cell_angstrom": [[-0.0, -10.149, 0.0], [8.789, -5.075, 0.0], [0.0, 0.0, 26.21]], "elements": ["Ta", "Ta", "Ta", "Ta", "Ta", "Ta", "Ta", "Ta", "Ta", "Ta", "Ta", "Ta", "N", "N", "N", "N", "N", "N", "N", "N", "N", "N", "N", "N", "Ta", "Ta", "Ta", "Ta", "Ta", "Ta", "Ta", "Ta", "Ta", "Ta", "Ta", "Ta", "N", "N", "N", "N", "N", "N", "N", "N", "N", "N", "N", "N", "Ta", "Ta", "Ta", "Ta", "Ta", "Ta", "Ta", "Ta", "Ta", "Ta", "Ta", "Ta", "N", "N", "N", "N", "N", "N", "N", "N", "N", "N", "N", "N", "Os", "Os", "Os", "Os", "Os", "Os", "Os", "Os", "Os", "Os", "Os", "Os", "Os", "Os", "Os", "Os", "Os", "Os", "Os", "Os", "Os", "Os", "Os", "Os", "Os", "Os", "Os", "Os", "Os", "Os", "Os", "Os", "Os", "Os", "Os", "Os", "Os", "Os", "Os", "Os", "Os", "Os", "Os", "Os", "Os", "Os", "Os", "Os", "Os", "Os", "Os", "Os"], "positions_angstrom": [[7.329, -12.69, 5.5], [5.864, -10.152, 5.5], [2.934, -10.152, 5.5], [7.329, -7.615, 5.5], [4.399, -7.615, 5.5], [1.469, -7.615, 5.5], [5.864, -5.078, 5.5], [2.934, -5.078, 5.5], [0.004, -5.078, 5.5], [4.399, -2.54, 5.5], [1.469, -2.54, 5.5], [0.004, -0.003, 5.5], [4.394, -10.994, 6.962], [2.929, -8.457, 6.962], [8.789, -13.532, 6.962], [4.394, -5.92, 6.962], [1.464, -5.92, 6.962], [7.324, -10.994, 6.962], [2.929, -3.382, 6.962], [8.789, -8.457, 6.962], [5.859, -8.457, 6.962], [1.464, -10.994, 6.962], [7.324, -5.92, 6.962], [5.859, -13.532, 6.962], [7.324, -12.686, 8.377], [5.86, -10.149, 8.377], [2.93, -10.149, 8.377], [7.325, -7.612, 8.377], [4.395, -7.612, 8.377], [1.465, -7.612, 8.377], [5.86, -5.075, 8.377], [2.93, -5.075, 8.377], [0.0, -5.075, 8.377], [4.395, -2.537, 8.377], [1.465, -2.537, 8.377], [0.0, 0.0, 8.377], [4.397, -10.99, 9.803], [2.946, -8.463, 9.793], [-0.0, -8.458, 9.771], [4.398, -5.925, 9.803], [1.48, -5.922, 9.786], [7.32, -10.978, 9.793], [2.93, -3.383, 9.803], [-0.006, -3.384, 9.802], [5.86, -8.458, 9.836], [1.456, -0.858, 9.786], [7.312, -5.932, 9.793], [5.853, -3.369, 9.786], [7.326, -12.66, 11.252], [5.864, -10.146, 11.308], [2.923, -10.186, 11.272], [7.319, -7.61, 11.307], [4.396, -7.617, 11.308], [1.486, -7.627, 11.252], [5.831, -5.05, 11.273], [2.948, -5.079, 11.267], [0.035, -5.062, 11.271], [4.388, -12.669, 11.268], [1.451, -2.551, 11.267], [-0.024, -10.16, 11.252], [4.359, -10.999, 12.584], [2.908, -8.533, 12.449], [-0.001, -8.458, 12.405], [4.408, -5.888, 12.583], [1.533, -5.986, 12.45], [7.402, -10.976, 12.449], [2.927, -3.382, 12.659], [0.021, -3.412, 12.582], [5.861, -8.457, 12.721], [1.374, -11.022, 12.45], [7.27, -5.864, 12.449], [5.881, -13.439, 12.45], [2.666, -9.084, 14.34], [3.507, -12.087, 14.235], [6.119, -12.878, 14.363], [8.788, -13.533, 14.386], [3.898, -14.76, 14.24], [6.911, -15.531, 14.339], [9.556, -16.171, 14.361], [4.692, -17.378, 14.262], [7.508, -18.213, 14.262], [10.176, -18.83, 14.234], [5.377, -20.236, 14.263], [7.995, -21.059, 14.341], [1.9, -16.622, 14.362], [9.921, -14.694, 16.43], [1.832, -12.35, 16.383], [4.501, -13.176, 16.384], [7.216, -13.935, 16.431], [2.45, -15.074, 16.384], [5.186, -15.878, 16.359], [7.894, -16.687, 16.402], [3.176, -17.806, 16.402], [5.858, -18.609, 16.367], [8.56, -19.39, 16.358], [3.829, -10.407, 16.359], [6.504, -11.183, 16.403], [9.226, -22.12, 16.43], [2.702, -9.24, 18.493], [3.378, -11.972, 18.493], [6.083, -12.753, 18.493], [8.787, -13.534, 18.493], [4.054, -14.705, 18.493], [6.759, -15.486, 18.493], [9.463, -16.266, 18.493], [4.73, -17.437, 18.493], [7.435, -18.218, 18.493], [10.139, -18.999, 18.493], [5.407, -20.17, 18.493], [8.111, -20.95, 18.493], [2.026, -16.657, 18.493], [9.914, -14.705, 20.649], [1.801, -12.363, 20.649], [4.505, -13.143, 20.649], [7.21, -13.924, 20.649], [2.477, -15.095, 20.649], [5.181, -15.876, 20.649], [7.886, -16.657, 20.649], [3.153, -17.828, 20.649], [5.857, -18.608, 20.649], [8.562, -19.389, 20.649], [3.829, -10.411, 20.649], [6.533, -11.192, 20.649], [9.238, -22.122, 20.649]]}, "notes_on_the_results": {"warnings": ["The ceramic's top, from which the height is taken, is at its highest N, and 0.34 Å above the bare face's. Of the atoms in its outer 1 Å, 5 of 12 N have risen by 0.20 to 0.34 Å. The rest have kept their heights within 0.1 Å."]}, "run_times": ["search of a film's placings with PET-MAD (124 atoms): 92 s on 16 vCPUs (AMD EPYC).", "r²SCAN+rVV10 relaxation of a slab, 5 runs (52 to 124 atoms): 44 to 609 s each on 16 vCPUs (AMD EPYC, Intel Xeon)."]}